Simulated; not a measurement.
{"formula": "K3CuO3", "space_group": "P-1", "property": "band gap", "method": {"name": "HSE06, without phonons or spin–orbit coupling, but for the values that name the coupling", "program": "dft", "known_error": "In our one test on a compound with trivalent Cu, Ag or Au, the mixed-valent AgO, HSE06's gap was a few tenths of an eV narrower than the measured one, though it often overstates other metals' gaps between d levels."}, "notes": ["If this gap lies between the filled and the empty d levels of Cu, HSE06 may overstate it, since in pyrite it sets such levels over 1 eV farther apart than GW does (Zhang and Jiang, 2021, Front. Chem. 9, 747972).", "Coordinates of k are in the reciprocal axes of the conventional cell."], "structure": {"cell": {"a": 6.005, "b": 6.676, "c": 6.581, "alpha": 79.61, "beta": 66.51, "gamma": 89.03}, "sites": [["K", "2i", 0.1995, 0.1559, 0.4693], ["K", "2i", 0.1947, 0.5579, 0.0944], ["K", "2i", 0.2626, 0.0817, 0.9481], ["Cu", "2i", 0.3372, 0.6608, 0.5137], ["O", "2i", 0.1291, 0.7808, 0.7429], ["O", "2i", 0.274, 0.8307, 0.2959], ["O", "2i", 0.4391, 0.4716, 0.7018]], "relaxed_in": "r²SCAN", "starting_structure": "a guess, made by putting other elements into another crystal's structure, and relaxing or resizing it with learned potentials"}, "values": {"band_gap_eV": 2.68, "gap_type": "indirect", "valence_top_at": "Γ", "conduction_bottom_at": "zone-boundary point k = (0.5, 0.5, 0.5)", "least_direct_gap_eV": 2.73, "least_direct_gap_at": "Γ", "band_gap_with_spin_orbit_eV": 2.68}, "ground_state": {"method": "r²SCAN", "program": "dft", "energy_above_hull_meV_per_atom": 0, "band_gap_eV": 1.49, "magnetic_order": "none"}, "notes_on_the_results": {"notes": ["Spin–orbit coupling doesn't change the gap in r²SCAN on this structure, and so is taken not to change HSE06's.", "In hindsight, the test on AgO probably shows no error of HSE06's."]}, "run_times": {"this_property": ["HSE06 single point (14 atoms, 64 k-points): 18 s on 16 vCPUs (AMD EPYC).", "r²SCAN+SOC single point with band energies (14 atoms, 48 k-points, with a search for the band edges over many further k-points): 27 s on 16 vCPUs (Intel Xeon).", "Together these used 12 vCPU-minutes.", "Of these, the runs added for a study of the band edges with spin–orbit coupling (methods run: r²SCAN+SOC) used 7.2 vCPU-minutes.", "A calculation may also rest on runs that weren't added for it."]}}